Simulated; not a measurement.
{"formula": "KEuCr2O8", "space_group": "C2/m", "property": "band gap", "method": {"name": "HSE06, without phonons or spin–orbit coupling", "program": "dft", "known_error": "We have no test on trivalent europium, whose empty 4f level may set the gap, and in our tests on three chalcogenides of divalent europium, whose gaps start from 4f levels, HSE06 was 1 to 1.5 eV narrower than the measured gap."}, "notes": ["The least direct gap is taken within one spin.", "HSE06's band edges were sought on its k-mesh, at points where the ground state's bands lie at or near their edges, and where its own levels pointed to a narrower gap. So a place that symmetry doesn't fix is usually taken from those bands, and is only rough.", "HSE06 with spin–orbit coupling isn't set up here for magnets.", "Spin–orbit coupling, which is left out, splits a partly filled f shell, and may change this gap markedly.", "Coordinates of k are in the reciprocal axes of the conventional cell.", "The remaining notes are on the crystal's structure and ground state.", "r²SCAN puts Eu's filled 4f levels too high, which narrows the gap of a compound of divalent Eu or closes it, and its volume can be 5% too small. It also binds trivalent Eu too weakly, by about 0.6 eV for each Eu atom beyond its usual error, in our test against measurement.", "r²SCAN can choose the wrong magnetic order, or give one to a crystal that really has none."], "caution": "The crystal's structure or ground state is in some doubt; see the notes after the results.", "structure": {"cell": {"a": 8.933, "b": 5.834, "c": 8.062, "beta": 92.2}, "sites": [["K", "2a", 0, 0, 0], ["Eu", "2c", 0, 0, 0.5], ["Cr", "4i", 0.3776, 0, 0.7267], ["O", "4i", 0.2509, 0, 0.5732], ["O", "4i", 0.3012, 0, 0.9023], ["O", "8j", 0.0181, 0.2659, 0.2893]], "relaxed_in": "r²SCAN", "starting_structure": "a guess, made by putting other elements into another crystal's structure, and relaxing or resizing it with learned potentials"}, "values": {"band_gap_eV": 3.32, "gap_type": "indirect, but nearly direct", "valence_top_at": "zone-boundary point k = (0, 0, 0.5)", "conduction_bottom_at": "near k = (0.25, 0.25, 0.33)", "least_direct_gap_eV": 3.34, "least_direct_gap_at": "zone-boundary point k = (0, 0, 0.5)", "band_gap_with_spin_orbit_eV": null}, "ground_state": {"method": "r²SCAN", "program": "dft", "energy_above_hull_meV_per_atom": 1, "band_gap_eV": 0.68, "magnetic_order": "ferromagnetic", "kind_of_order_is_decided_in_this_method": false}, "notes_on_the_results": {"notes": ["Both edges belong to the majority spin.", "The remaining notes are on the crystal's structure and ground state.", "The crystal's relaxation began in space group P-3 with 12 atoms in the primitive cell, and didn't keep that symmetry.", "Its Eu has a moment of about 6 μB, which marks it as trivalent, or nearly so. The real trivalent ion has no moment in its ground state, since its orbital moment, which is left out here, cancels its spin. r²SCAN also puts its one empty majority-spin 4f level at or just above the Fermi level, which closes any real gap or makes it far too narrow.", "The magnetic order is undecided, since an order that lay near or below parallel spins in rougher runs has no final run on this structure."]}, "run_times": {"this_property": ["HSE06 single point with band energies (12 atoms, 48 k-points, bands at 4 k-points, spin-polarised): 38 s on 16 vCPUs (AMD EPYC)."]}}